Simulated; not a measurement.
{"formula": "Zr4Al3", "space_group": "P6/mmm", "property": "shifts of the vibrations at Γ with pressure", "method": {"name": "harmonic modes at Γ, from force constants by perturbation theory in r²SCAN, in cells with 2% less and more volume, with the shape and atoms relaxed", "program": "The DFT code, with our own scripts for the modes and their slopes", "known_error": "In our only test on a metal, Sb, the slope was nearly twice the measured one, while in 14 insulators without moments, half of 62 measured slopes, all under 10 cm⁻¹ per GPa, were met within 0.4."}, "notes": ["A Grüneisen parameter is −d ln ν/d ln V, and a slope is that times the frequency over the bulk modulus, both at zero pressure and 0 K.", "In our tests, two codes' Grüneisen parameters differed by up to 0.15 for lines above 170 cm⁻¹, and mostly by up to 0.4 for those from 90 to 150, and none under 90 was compared. For a line near 90 cm⁻¹ that pressure softens fast, they were −5.9 and −4.4.", "In our tests on 20 non-magnetic metals in r²SCAN, 1.5 times the k-points along each axis changed the highest line's Grüneisen parameter by 3% or less in 18, and by 10 and 14% in the other two.", "The k-points can move a metal's low modes far: in our tests a denser mesh raised one by half in one metal, and made a large imaginary one real in another."], "caution": "Some of these results are doubtful; see the notes after them.", "values": {"highest_mode_slope_cm-1_per_GPa": 5.6, "highest_mode_gruneisen_parameter": 1.6, "least_gruneisen_parameter_of_modes_from_50_cm-1": 0.4, "modes": [{"frequency_cm-1": 141, "symmetry": "E1g", "allowed_in": "Raman", "gruneisen_parameter": 0.8, "slope_cm-1_per_GPa": 0.9, "kinetic_energy_and_motion": "Zr 100%"}, {"frequency_cm-1": 141, "symmetry": "E1u", "allowed_in": "infrared", "gruneisen_parameter": 1.8, "slope_cm-1_per_GPa": 2.2, "kinetic_energy_and_motion": "Zr 98%"}, {"frequency_cm-1": 149, "symmetry": "A2u", "allowed_in": "infrared", "gruneisen_parameter": 0.8, "slope_cm-1_per_GPa": 1.0, "kinetic_energy_and_motion": "Zr 91%"}, {"frequency_cm-1": 151, "symmetry": "E2g", "allowed_in": "Raman", "gruneisen_parameter": 0.4, "slope_cm-1_per_GPa": 0.6, "kinetic_energy_and_motion": "Zr 100%"}, {"frequency_cm-1": 166, "symmetry": "B1g", "allowed_in": "neither Raman nor infrared", "gruneisen_parameter": 1.6, "slope_cm-1_per_GPa": 2.4, "kinetic_energy_and_motion": "Zr 100%"}, {"frequency_cm-1": 213, "symmetry": "E1u", "allowed_in": "infrared", "gruneisen_parameter": 1.32, "slope_cm-1_per_GPa": 2.5, "kinetic_energy_and_motion": "Al 82%, Zr 18%"}, {"frequency_cm-1": 221, "symmetry": "E2u", "allowed_in": "neither Raman nor infrared", "gruneisen_parameter": 1.66, "slope_cm-1_per_GPa": 3.3, "kinetic_energy_and_motion": "Al 100%"}, {"frequency_cm-1": 239, "symmetry": "B1u", "allowed_in": "neither Raman nor infrared", "gruneisen_parameter": 1.3, "slope_cm-1_per_GPa": 2.8, "kinetic_energy_and_motion": "Al 100%"}, {"frequency_cm-1": 241, "symmetry": "A2u", "allowed_in": "infrared", "gruneisen_parameter": 1.99, "slope_cm-1_per_GPa": 4.3, "kinetic_energy_and_motion": "Al 73%, Zr 27%"}, {"frequency_cm-1": 260, "symmetry": "A1g", "allowed_in": "Raman", "gruneisen_parameter": 0.56, "slope_cm-1_per_GPa": 1.3, "kinetic_energy_and_motion": "Zr 100%"}, {"frequency_cm-1": 324, "symmetry": "E1u", "allowed_in": "infrared", "gruneisen_parameter": 1.64, "slope_cm-1_per_GPa": 4.8, "kinetic_energy_and_motion": "Al 98%"}, {"frequency_cm-1": 388, "symmetry": "B2u", "allowed_in": "neither Raman nor infrared", "gruneisen_parameter": 1.6, "slope_cm-1_per_GPa": 5.6, "kinetic_energy_and_motion": "Al 100%"}], "bulk_modulus_GPa": 112, "percent_change_of_axes_for_1_percent_of_volume": {"a": 0.33, "c": 0.34}}, "structure": {"cell": {"a": 5.441, "c": 5.392}, "sites": [["Zr", "2c", "1/3", "2/3", 0], ["Zr", "2e", 0, 0, 0.2391], ["Al", "3g", 0.5, 0, 0.5]], "relaxed_in": "r²SCAN", "starting_structure": "a calculated one from the Materials Project"}, "ground_state": {"method": "r²SCAN", "program": "dft", "energy_above_hull_meV_per_atom": 0, "magnetic_order": "none"}, "notes_on_the_results": {"notes": ["If it's really a metal, free electrons largely hide the infrared lines.", "A separate calculation of its harmonic spectrum, by frozen waves, found no imaginary mode at its own wavevectors."]}, "run_times": {"this_property": ["r²SCAN relaxation in a fixed cell, 5 runs (7 atoms, 9×9×9 k-mesh): from 5 s (2 steps) to 8 s (3 steps) on 16 vCPUs (AMD EPYC), summing to 34 s.", "r²SCAN DFPT Γ-point phonons with their ground state, 3 runs (7 atoms, 9×9×9 k-mesh): 3.1 to 3.9 min each on 16 vCPUs (AMD EPYC), summing to 10 min.", "Together these used 2.9 vCPU-hours."]}}